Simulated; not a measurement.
{"formula": "In15SnO24", "space_group": "R-3", "property": "plasma frequency and Fermi velocity", "method": {"name": "r²SCAN", "program": "The DFT code and BoltzTraP2 26.3.1", "known_error": "In our tests on 28 metals, its plasma frequencies missed the measured ones by 13% in the median and were mostly too high, most of all in the magnets Fe and FeSn, at 1.7 and 2.6 times the measured."}, "notes": ["BoltzTraP2 interpolated the bands from 499 irreducible k-points. The sums over the Fermi surface are at 300 K, without spin–orbit coupling. The plasma frequency is Drude's, unscreened. All electrons are taken to have one mean free path λ, which isn't calculated. Correlations that make electrons heavier are left out."], "structure": {"cell": {"a": 14.375, "c": 8.834}, "sites": [["In", "9d", 0.5, 0, 0.5], ["In", "18f", 0.0122, 0.2398, 0.5218], ["In", "18f", 0.0716, 0.8944, 0.1439], ["Sn", "3b", 0, 0, 0.5], ["O", "18f", 0.0009, 0.7297, 0.2379], ["O", "18f", 0.0105, 0.5277, 0.2531], ["O", "18f", 0.0635, 0.8987, 0.8921], ["O", "18f", 0.0701, 0.1468, 0.3836]], "relaxed_in": "r²SCAN", "starting_structure": "a calculated one from the Materials Project"}, "values": {"plasma_frequency_eV": 2.34, "rms_fermi_velocity_1e5_m_per_s": 9.27, "resistivity_times_mean_free_path_1e-16_ohm_m2": 82.9, "lowest_plasma_frequency_eV": 2.33, "highest_plasma_frequency_eV": 2.35, "resistivity_times_mean_free_path_along_best_axis_1e-16_ohm_m2": 82.3, "resistivity_times_mean_free_path_along_worst_axis_1e-16_ohm_m2": 84.0}, "ground_state": {"method": "r²SCAN", "program": "dft", "energy_above_hull_meV_per_atom": 3, "magnetic_order": "none"}, "notes_on_the_results": {"notes": ["The plasma frequency is 2.35 eV in the ab plane and 2.33 along c, with a root mean square of 2.34. On their own k-mesh, these sums have 0.032 states per eV and atom at the Fermi level.", "The resistivity times λ is 82.3 × 10⁻¹⁶ Ω m² in the ab plane and 84.0 along c, with a harmonic mean of 82.9.", "The remaining notes are on the crystal's structure and ground state.", "The ground state's Fermi level lies about 1.7 eV above a gap of about 1.5 eV, with 1 electron between them for every 40 atoms."]}, "run_times": {"this_property": ["r²SCAN single point with band energies, 7 runs (40 atoms, 5×5×5 k-mesh): from 25 s (bands at 30 k-points) to 2.2 min (bands at 499 k-points) on 16 vCPUs (AMD EPYC), summing to 9.4 min.", "BoltzTraP2, band interpolation and Boltzmann transport, 4 runs (40 atoms, 2 bands): from 4 s (30 irreducible k-points) to 5 s (499 irreducible k-points) on 4 vCPUs (AMD EPYC), summing to 17 s.", "Together these used 2.5 vCPU-hours."]}}